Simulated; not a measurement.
{"formula": "In3(PO4)2", "space_group": "I-43d", "property": "point defect", "of": {"defect": "interstitial H"}, "method": {"name": "r²SCAN supercell at one k-point, searched from several starting structures in PBEsol, corrected for its size, and set against HSE06's band edges", "program": "VASP 6.6.1, with our DFT code for the band edges and the permittivity, and pydefect 0.10.1 for the correction", "known_error": "Hydrogen's levels were 0.07 eV from measured ones on average in eight semiconductors, though in wide gaps it came out deep where a shallow state is also seen; formation energies were 0.5 eV off for Schottky and Frenkel pairs, nearly all in halides, and a like calculation of neutral oxygen vacancies was 0.8 eV off."}, "notes": ["Only its likeliest places were calculated, so a lower one may have been missed. Only the nearest neighbours are listed, so longer bonds may be left out. HSE06 often makes so wide a gap too narrow, by a few tenths of an eV or, in the widest, by over 2 eV, so levels may lie further from one edge or both than is given, and one just inside the true gap may be missed. The edges' error also passes into the formation energies of charged states, and of those with a shallow or localised carrier.", "The remaining notes are on the crystal's structure and ground state.", "The gap in r²SCAN is typically 20 to 30% too narrow, by our tests."], "caution": "Some of these results are doubtful; see the notes after them.", "structure": {"cell": {"a": 11.165}, "sites": [["In", "24d", 0.2558, 0, 0.25], ["P", "16c", 0.0452, 0.0452, 0.0452], ["O", "16c", 0.214, 0.214, 0.214], ["O", "48e", 0.0376, 0.3812, 0.1263]], "relaxed_in": "r²SCAN", "starting_structure": "a measured one from the Crystallography Open Database"}, "values": {"host_band_gap_eV": 4.48, "stable_charges": [1, -1], "transition_levels": [{"charges": "+1/-1", "above_valence_band_eV": 3.38, "below_conduction_band_eV": 1.1}], "formation_energy_with_fermi_level_at_valence_band_top_eV": {"+1": -1.21, "-1": 5.55}, "formation_energy_with_fermi_level_in_mid_gap_eV": 1.03, "growth_for_these_energies": {"favours_the_defect": "most", "chemical_potentials_from_elements_at_0_K_eV": {"H": -0.71}, "in_equilibrium_with": ["H₂ gas at 1000 K and 1 bar"]}}, "ground_state": {"method": "r²SCAN", "program": "our DFT code", "energy_above_hull_meV_per_atom": 0, "magnetic_order": "none"}, "notes_on_the_results": {"notes": ["Charges from +1 to −1 were calculated, in a supercell of 52 atoms whose images lie 9.7 Å apart. There, at one mean-value k-point, away from Γ, VASP relaxed 15 defect structures with PBEsol, and then, with r²SCAN, the best at each charge that the defect held. A relaxation stops, often at its first step in the second functional, once it is predicted to gain under 4 meV more in the first or 8 meV in the second, and that gain is counted. One that runs out of steps may have up to 50 meV left. The size correction (after Kumagai and Oba) uses a static permittivity of 24.", "Aligned by the mean electrostatic potential, HSE06's valence-band top lies 0.44 eV below r²SCAN's, and its conduction-band bottom 0.28 eV above r²SCAN's, whose gap is 3.76 eV with the supercell's settings. Unless it is said below, a deep level stays put while those edges move, so its depth changes by that edge's shift.", "The level (+1/−1) takes more than one electron at once (negative U), and there the charge 0 lies 0.14 eV higher with its electron self-trapped (and its self-interaction taken out).", "At a charge of +1, it has 1 O at 0.98 Å. At a charge of −1, it has 1 P at 1.46 Å.", "The following capture's numbers are only for information, and aren't settled, since one of its two states is never stable. At a charge of 0 the defect can capture a hole from the valence-band top, which frees 3.51 eV. The atoms then move, by 3.5 amu^½ Å in mass-weighted distance, and give 1.02 eV to phonons, so the emission peaks at 2.49 eV. Of that relaxation, 0.43 eV is the correction for the cell's size, mostly for the ions' polarisation beyond it. The motion and its forces are only those within the cell. By the forces that set off that motion, the phonons' mean energy is 62 meV, and so the Huang–Rhys factor is 16. That makes the band 0.59 eV wide at half its height in the cold, and 0.65 eV at 300 K. The two states' parabolas cross 1.5 eV up, which is the classical barrier to capture without light. Any error in HSE06's gap passes into these energies. This capture is at the level (+1/0), 3.51 eV above the valence-band top and 0.97 eV below the conduction-band bottom. That isn't among the levels above, since the state at a charge of 0 misses being stable by 0.14 eV where it comes nearest. In that state the electron traps itself. It is shared by two In that were already bonded, and hold 32% of its orbital each. Their bond lengthens from 2.67 to 2.78 Å. The first In's 4 bonds to O, of 2.08 to 2.52 Å, lengthen by between 0.07 and 0.14 Å.", "At a charge of +1 and −1 at least one starting structure didn't settle, or rearranged the whole cell, and is left out.", "With the Fermi level at the valence-band top, the formation energy is 2.31 eV at a charge of 0. By these runs that charge is never stable.", "H₂ is taken as no richer than at 1000 K and 1 bar, and all else is at 0 K. Steam and hydrogen's other gaseous compounds are counted only as solids at 0 K, so in a crystal that hydrogen reduces easily the true formation energy is higher. With the Fermi level less than 1.21 eV above the valence-band top its energy is below zero, so it would form until it had pushed the Fermi level back."]}, "run_times": {"this_property": ["Our DFT code, r²SCAN single point (52 atoms, 3×3×3 k-mesh): 27 s on 4 vCPUs (AMD EPYC).", "Our DFT code, HSE06 single point with band energies (52 atoms, 2×2×2 k-mesh, bands at 1 k-point): 2.1 min on 16 vCPUs (AMD EPYC).", "Our DFT code, r²SCAN single point with band energies (52 atoms, 3×3×3 k-mesh, bands at 4 k-points): 16 s on 16 vCPUs (AMD EPYC).", "Our DFT code, r²SCAN DFPT Γ-point phonons, permittivity and Born charges with their ground state (52 atoms, 3×3×3 k-mesh, further k-points of its own for the field's response): 2.8 min on 16 vCPUs (AMD EPYC).", "pydefect, finite-size charge corrections, 26 runs: 2 to 3 s each on 4 vCPUs (AMD EPYC), summing to 53 s.", "Its runs, timed or not, include those on the perfect crystal, and any on an element, but not those behind its hull of competing phases."]}}